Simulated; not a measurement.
{"material": "amorphous Hf₀.₆Ga₀.₄O₁.₅₄N₀.₁₇ on GaN", "family": "amorphous insulators on GaN and silicon carbide", "design": {"channel": "GaN", "host": "Hf", "guest": "Ga", "share": 0.4, "nitrogen": 0.1}, "what": "one cell of amorphous Hf₀.₆Ga₀.₄O₁.₅₄N₀.₁₇", "formula": "Ga16Hf24N6O63", "method": "Quenched from the melt with the learned potential PET-MAD, which also gave the vibrations, and relaxed with its cell in r²SCAN (our DFT code). The gap with vibrations is from one snapshot, so its difference from the gap at rest is noisy. A gap is at Γ. It passes over one filled level for every 20 anions, and up to as many empty ones that are spread over fewer than ten atoms. The optical permittivity is from r²SCAN in VASP.", "check_against_measurements": {"summary": "Barriers for holes were compared with 18 photoemission values from three groups, mostly of simple oxides on GaN. A change of insulator within one group's values was 0.63 eV off, against 1.03 eV for predicting no change, but among the metal oxides alone it was hardly better than predicting no change. Barriers for electrons failed the same check (1.6 eV off, no better than no change), and oxynitrides, the interface's own dipole and the other properties are unchecked.", "properties": {"barrier for holes": {"bar": "missed, with an error in a change of 0.63 eV, where 0.5 was allowed and predicting no change gives 1.03", "least_change_taken_as_resolved": "0.65 eV"}}, "failed": {"barrier for electrons": "an error in a change of 1.63 eV, against a bar of 0.50 and 1.60 for predicting no change"}}, "known_limit": "Against 12 measured cases on GaN and SiC, ten of this method's conduction edges were within about 0.8 eV, as often high as low. MgO's was about 3 eV too low, and that of an oxide of Al and Ti 1.5 eV too high. So a change in the barrier for electrons between insulators was no better than predicting none.", "caveats": ["By our own rule, a cell is partly crystallised if its cations' strongest Bragg peak is over half a perfect crystal's. Glassy ones have 0.15 to 0.4 of it, and some lie between.", "The hybrid's gaps of these glasses can miss those of real films by about 2 eV either way. Silica's is 9.9 eV against a measured 8.9 (Afanas'ev and Stesmans, 2000), and MgO's barriers on GaN are 2.3 eV for holes and 0.1 for electrons, against a measured 1.2 and 2.8 (Supardan and colleagues, 2019)."], "quench_ps": 14.7, "partly_crystallised": false, "density_g_cm3": 7.344, "optical_permittivity_zz": 3.874, "gap_ev": {"r2scan": 3.861, "hse06": 4.874, "dielectric_dependent_pbe0": 5.692, "dielectric_dependent_pbe0_with_vibrations": 5.506}, "cations": {"Ga": {"anions_around": 4.25, "median_bond_angstrom": 1.894}, "Hf": {"anions_around": 6.125, "median_bond_angstrom": 2.102}}, "largest_force_left_ev_angstrom": 0.026, "structure_from_learned_potential": {"lattice_angstrom": [[11.393, 0.0, 0.0], [0.0, 11.393, 0.0], [0.0, 0.0, 11.393]], "sites_fractional": [["Ga", 0.758, 0.2114, 0.4439], ["O", 0.1601, 0.8, 0.181], ["Hf", 0.353, 0.0205, 0.4564], ["O", 0.0396, 0.5885, 0.8315], ["O", 0.3986, 0.5438, 0.0647], ["O", 0.2806, 0.4464, 0.8496], ["O", 0.6749, 0.9985, 0.7203], ["O", 0.0482, 0.5727, 0.132], ["O", 0.305, 0.1767, 0.5008], ["Ga", 0.2117, 0.2688, 0.589], ["O", 0.916, 0.5119, 0.6451], ["O", 0.6613, 0.4146, 0.0662], ["O", 0.4114, 0.7929, 0.2006], ["O", 0.825, 0.643, 0.1162], ["Ga", 0.1951, 0.6465, 0.1309], ["Hf", 0.1877, 0.0576, 0.8257], ["O", 0.5707, 0.9732, 0.9331], ["O", 0.8079, 0.5877, 0.8553], ["Hf", 0.6317, 0.8482, 0.8186], ["Hf", 0.9522, 0.5932, 0.9832], ["Hf", 0.4141, 0.7653, 0.5908], ["O", 0.7576, 0.6575, 0.6099], ["O", 0.2275, 0.6702, 0.9691], ["O", 0.8062, 0.8166, 0.8225], ["O", 0.4414, 0.302, 0.9878], ["O", 0.1104, 0.0529, 0.6582], ["O", 0.4244, 0.0051, 0.1003], ["Ga", 0.6888, 0.7332, 0.4811], ["O", 0.0598, 0.7117, 0.6381], ["Hf", 0.1155, 0.8726, 0.622], ["O", 0.7596, 0.6235, 0.3758], ["O", 0.5401, 0.5031, 0.8676], ["N", 0.883, 0.1311, 0.7653], ["O", 0.0337, 0.3364, 0.8129], ["Hf", 0.4886, 0.4097, 0.1181], ["Hf", 0.7045, 0.4493, 0.8864], ["Hf", 0.9061, 0.6851, 0.7165], ["O", 0.8713, 0.213, 0.096], ["O", 0.3645, 0.6117, 0.4891], ["O", 0.649, 0.7613, 0.9816], ["O", 0.6163, 0.1519, 0.1206], ["Hf", 0.2739, 0.9384, 0.1635], ["O", 0.6899, 0.3827, 0.7106], ["Ga", 0.3201, 0.516, 0.611], ["Hf", 0.4953, 0.1248, 0.9845], ["O", 0.2137, 0.9328, 0.9847], ["O", 0.3369, 0.1236, 0.9031], ["O", 0.9139, 0.9366, 0.1755], ["N", 0.6731, 0.8993, 0.1721], ["Hf", 0.524, 0.8533, 0.0743], ["Ga", 0.1275, 0.4607, 0.7777], ["O", 0.9151, 0.8812, 0.6463], ["Hf", 0.0076, 0.4282, 0.5228], ["Hf", 0.0518, 0.8986, 0.2908], ["Ga", 0.5615, 0.3355, 0.594], ["O", 0.4329, 0.2927, 0.2298], ["O", 0.1148, 0.0217, 0.162], ["Hf", 0.9357, 0.2413, 0.9102], ["Hf", 0.3757, 0.293, 0.8199], ["O", 0.4295, 0.7733, 0.9238], ["Ga", 0.6074, 0.0144, 0.5627], ["N", 0.5102, 0.0468, 0.3632], ["O", 0.2681, 0.8575, 0.528], ["Hf", 0.027, 0.952, 0.0193], ["Hf", 0.3905, 0.5888, 0.8963], ["N", 0.1765, 0.438, 0.6134], ["N", 0.7135, 0.9003, 0.4706], ["O", 0.4605, 0.9509, 0.5837], ["Hf", 0.9243, 0.5989, 0.2711], ["Ga", 0.646, 0.956, 0.3261], ["O", 0.8672, 0.1083, 0.517], ["O", 0.5356, 0.1969, 0.8118], ["Ga", 0.8857, 0.9622, 0.7943], ["O", 0.2379, 0.2172, 0.7412], ["O", 0.4183, 0.3759, 0.6542], ["O", 0.8918, 0.4207, 0.9907], ["Hf", 0.7013, 0.1779, 0.7468], ["Ga", 0.8083, 0.36, 0.1166], ["Hf", 0.799, 0.8077, 0.0648], ["Ga", 0.7587, 0.4867, 0.5996], ["Ga", 0.8694, 0.9458, 0.5035], ["Ga", 0.9785, 0.1449, 0.6297], ["O", 0.6528, 0.2888, 0.3347], ["O", 0.0412, 0.9263, 0.836], ["O", 0.9677, 0.7774, 0.0024], ["O", 0.9602, 0.7569, 0.3195], ["Ga", 0.5377, 0.1838, 0.2759], ["O", 0.8425, 0.9882, 0.9794], ["O", 0.2513, 0.8901, 0.7571], ["Hf", 0.6802, 0.4647, 0.3482], ["O", 0.5539, 0.7652, 0.695], ["N", 0.6399, 0.1887, 0.569], ["O", 0.7526, 0.2724, 0.8927], ["O", 0.0531, 0.2557, 0.5398], ["Ga", 0.2694, 0.8098, 0.8954], ["O", 0.8285, 0.438, 0.2515], ["O", 0.5367, 0.5277, 0.2675], ["O", 0.2718, 0.5938, 0.2586], ["O", 0.0266, 0.5124, 0.3814], ["Hf", 0.4173, 0.6491, 0.3188], ["O", 0.7622, 0.0898, 0.3144], ["O", 0.612, 0.469, 0.5128], ["Hf", 0.7775, 0.0697, 0.1414], ["O", 0.8256, 0.3687, 0.4855], ["O", 0.2417, 0.9674, 0.3308], ["O", 0.3492, 0.6405, 0.7167], ["O", 0.065, 0.121, 0.9442], ["O", 0.029, 0.9354, 0.4606], ["O", 0.5273, 0.7461, 0.4437]]}, "structure_after_r2scan": {"lattice_angstrom": [[11.247, 0.108, 0.06], [0.108, 11.219, -0.097], [0.06, -0.097, 11.635]], "sites_fractional": [["Ga", 0.7592, 0.2099, 0.4421], ["O", 0.1601, 0.7898, 0.1786], ["Hf", 0.3529, 0.0207, 0.4494], ["O", 0.0384, 0.5917, 0.8283], ["O", 0.3616, 0.5405, 0.0681], ["O", 0.2753, 0.444, 0.8486], ["O", 0.6757, 0.9984, 0.7288], ["O", 0.0561, 0.5642, 0.1258], ["O", 0.3094, 0.1815, 0.4945], ["Ga", 0.216, 0.2694, 0.5893], ["O", 0.9173, 0.5051, 0.6493], ["O", 0.6549, 0.4191, 0.0697], ["O", 0.414, 0.7911, 0.2008], ["O", 0.8243, 0.6152, 0.1162], ["Ga", 0.2125, 0.6295, 0.1268], ["Hf", 0.1902, 0.0538, 0.818], ["O", 0.5814, 0.9738, 0.9416], ["O", 0.8073, 0.5879, 0.8545], ["Hf", 0.6415, 0.8428, 0.8316], ["Hf", 0.954, 0.5932, 0.9803], ["Hf", 0.4165, 0.7707, 0.6013], ["O", 0.7617, 0.6575, 0.6076], ["O", 0.2213, 0.6757, 0.9629], ["O", 0.8148, 0.8178, 0.8106], ["O", 0.4313, 0.3022, 0.9899], ["O", 0.113, 0.0457, 0.6508], ["O", 0.4222, 0.0062, 0.098], ["Ga", 0.6907, 0.7351, 0.4836], ["O", 0.0651, 0.7034, 0.6337], ["Hf", 0.1189, 0.8649, 0.61], ["O", 0.7612, 0.6246, 0.3758], ["O", 0.5349, 0.5028, 0.888], ["N", 0.8873, 0.1347, 0.7576], ["O", 0.0304, 0.3346, 0.819], ["Hf", 0.4771, 0.416, 0.1162], ["Hf", 0.705, 0.4508, 0.8915], ["Hf", 0.9099, 0.6831, 0.7157], ["O", 0.8716, 0.2203, 0.0996], ["O", 0.3665, 0.6131, 0.4996], ["O", 0.6699, 0.7656, 0.9964], ["O", 0.6096, 0.1599, 0.1221], ["Hf", 0.2748, 0.9319, 0.1602], ["O", 0.6881, 0.3855, 0.7147], ["Ga", 0.3202, 0.5175, 0.6165], ["Hf", 0.4921, 0.1246, 0.9862], ["O", 0.2148, 0.9336, 0.9818], ["O", 0.338, 0.1186, 0.8969], ["O", 0.91, 0.9488, 0.1649], ["N", 0.6712, 0.903, 0.1834], ["Hf", 0.5328, 0.8538, 0.0795], ["Ga", 0.1229, 0.4563, 0.7758], ["O", 0.9225, 0.8846, 0.6398], ["Hf", 0.0096, 0.43, 0.5222], ["Hf", 0.0484, 0.8946, 0.2757], ["Ga", 0.5624, 0.3348, 0.5939], ["O", 0.4257, 0.3039, 0.2283], ["O", 0.1111, 0.0159, 0.1576], ["Hf", 0.9332, 0.2359, 0.9135], ["Hf", 0.3743, 0.2885, 0.8208], ["O", 0.4353, 0.7699, 0.9294], ["Ga", 0.6119, 0.0105, 0.577], ["N", 0.5031, 0.0518, 0.3554], ["O", 0.2732, 0.8543, 0.5182], ["Hf", 0.0224, 0.9566, 0.0103], ["Hf", 0.3805, 0.5884, 0.8959], ["N", 0.1763, 0.4382, 0.6166], ["N", 0.7137, 0.9046, 0.4732], ["O", 0.4599, 0.9572, 0.5809], ["Hf", 0.9316, 0.5837, 0.2648], ["Ga", 0.6476, 0.9671, 0.3322], ["O", 0.879, 0.1062, 0.5055], ["O", 0.5361, 0.1975, 0.8159], ["Ga", 0.8898, 0.9655, 0.7871], ["O", 0.2398, 0.2122, 0.7357], ["O", 0.419, 0.3748, 0.6597], ["O", 0.8868, 0.4208, 0.9893], ["Hf", 0.7028, 0.1809, 0.7483], ["Ga", 0.8039, 0.3687, 0.1172], ["Hf", 0.8099, 0.7915, 0.1174], ["Ga", 0.7583, 0.485, 0.6021], ["Ga", 0.873, 0.9425, 0.5002], ["Ga", 0.9808, 0.145, 0.624], ["O", 0.6418, 0.2927, 0.3454], ["O", 0.0447, 0.9211, 0.8329], ["O", 0.9515, 0.7783, 0.0063], ["O", 0.9247, 0.7614, 0.2685], ["Ga", 0.5298, 0.1911, 0.2753], ["O", 0.8515, 0.0232, 0.9682], ["O", 0.2611, 0.8823, 0.7488], ["Hf", 0.6741, 0.4685, 0.3519], ["O", 0.556, 0.7738, 0.7042], ["N", 0.6448, 0.1858, 0.5713], ["O", 0.7489, 0.271, 0.8949], ["O", 0.0573, 0.2561, 0.5385], ["Ga", 0.2732, 0.8116, 0.8909], ["O", 0.8287, 0.4315, 0.2583], ["O", 0.5311, 0.534, 0.268], ["O", 0.2673, 0.5982, 0.2723], ["O", 0.0306, 0.5242, 0.3886], ["Hf", 0.4116, 0.6561, 0.3305], ["O", 0.7631, 0.0972, 0.3095], ["O", 0.6111, 0.4715, 0.517], ["Hf", 0.7743, 0.0775, 0.1343], ["O", 0.8276, 0.3684, 0.4859], ["O", 0.2388, 0.9678, 0.3234], ["O", 0.3518, 0.6402, 0.7238], ["O", 0.0732, 0.122, 0.939], ["O", 0.028, 0.904, 0.4469], ["O", 0.5278, 0.7477, 0.4531]]}, "run_times": ["r²SCAN and HSE06 on the channel's crystal in our DFT code (4 atoms): 11 s on 16 vCPUs (Intel Xeon).", "melt, quench and vibrations of the glass with PET-MAD, 6 runs (109 atoms): 2,004 to 2,450 s each on 4 vCPUs (AMD EPYC).", "r²SCAN relaxation of the glass in our DFT code, 6 runs (109 atoms): 331 to 1,352 s each on 16 vCPUs (Intel Xeon).", "levels of the glass in our DFT code, once with HSE06 and twice with dielectric-dependent PBE0, 6 runs (109 atoms): 667 to 1,414 s each on 16 vCPUs (Intel Xeon).", "melt and quench of the insulator on the channel with PET-MAD, 10 runs (285 atoms): 552 to 1,284 s each on 16 vCPUs (AMD EPYC, Intel Xeon).", "r²SCAN relaxation of the stack in our DFT code, 10 runs (375 atoms): 332 to 1,032 s each on 16 vCPUs (AMD EPYC, Intel Xeon)."]}